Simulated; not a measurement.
{"formula": "Ac2PaPuN6", "space_group": "P2_1/c", "property": "Bader charges", "method": {"name": "r²SCAN, with Bader's analysis of the density", "program": "our DFT code", "known_error": "In our tests on over 100 crystals, our DFT code's and VASP's mean charges of an element differed by 0.01 e in the median, and by about 0.3 e at most, in perchlorates, where our DFT code's match a calculation with all the electrons."}, "notes": ["A Bader charge is not an oxidation state: in a salt it's usually smaller, and in an alloy it also counts how the atoms share the space.", "Our own script averages the atoms' charges, and gives any maximum of the density on a bond between two like atoms of a non-metal or metalloid to those atoms.", "The values leave out spin–orbit coupling.", "The remaining notes are on the crystal's structure and ground state.", "Few compounds of Pa have been made, so a missing competing phase is likelier than usual.", "A partly filled 5f shell has several states in r²SCAN, and a calculation can end in one that is up to 0.1 eV per atom above the lowest, with another gap and another ranking of the magnetic orders.", "r²SCAN puts the filled 5f levels of plutonium too high and the empty ones too low, so the real gap may be much wider than r²SCAN's.", "The ground state's band edges weren't searched for again with spin–orbit coupling, so its gap with that may be too wide. The ground state's two gaps alone don't show whether spin–orbit coupling has inverted the bands.", "With spin–orbit coupling a gap in r²SCAN is usually too narrow, unless the bands are inverted, so it needn't be nearer the real one than the gap without.", "r²SCAN can choose the wrong magnetic order, or give one to a crystal that really has none."], "caution": "The crystal's structure or ground state is in some doubt; see the notes after the results.", "values": {"mean_charges_e": {"Ac": 2.11, "Pa": 2.52, "Pu": 2.24, "N": -1.5}, "mean_basin_volumes_Å3": {"Ac": 22.0, "Pa": 15.8, "Pu": 13.7, "N": 14.2}}, "structure": {"cell": {"a": 6.092, "b": 6.056, "c": 10.5, "beta": 125.17}, "sites": [["Ac", "4e", 0.2558, 0.0199, 0.7508], ["Pa", "2a", 0, 0, 0], ["Pu", "2d", 0.5, 0, 0.5], ["N", "4e", 0.1843, 0.0118, 0.2576], ["N", "4e", 0.2771, 0.7129, 0.0383], ["N", "4e", 0.322, 0.2297, 0.0397]], "relaxed_in": "r²SCAN", "starting_structure": "a calculated one from the Alexandria database"}, "ground_state": {"method": "r²SCAN", "program": "our DFT code", "energy_above_hull_meV_per_atom": 0, "magnetic_order": "antiferromagnetic"}, "notes_on_the_results": {"notes": ["The remaining notes are on the crystal's structure and ground state.", "The ground state's moments on plutonium are the spins alone, without the orbital moments that spin–orbit coupling brings. The real moments on plutonium, and their order, may be quite different, or they may vanish."]}, "run_times": {"this_property": ["Our DFT code, r²SCAN single point with Bader charges (40 atoms, 54 k-points, spin-polarised): 2.6 min on 16 vCPUs (Intel Xeon)."]}}